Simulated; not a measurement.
{"formula": "CrW2TeO12", "space_group": "P1", "property": "refractive index and optical absorption", "method": {"name": "r²SCAN by independent particles, moved to HSE06's gap, without excitons, local fields, phonons or spin–orbit coupling", "program": "dft", "known_error": "In our tests on 54 crystals with direct gaps over 1.2 eV, it missed the refractive index measured below the gap by 3% on average, while Abbe numbers were about a quarter too high, and absorption near the edge was often only half the measured."}, "notes": ["If p, d or f levels of W and Te form a band edge, spin–orbit coupling mixes them, which can brighten a weak or forbidden transition, though not one that parity forbids.", "The chromate ion also absorbs light below this gap, by an excitation within the ion, so the gap is no edge of absorption. The onsets and the Abbe number are then too high, and the index too low.", "The onsets share the error of HSE06's gap. We have no test on chromates, and in our tests on 35 oxides of other early transition metals with wide gaps, HSE06 lay 1.0 eV above the measured edge of absorption on average.", "The remaining notes are on the crystal's structure and ground state.", "The gap in r²SCAN is typically 20 to 30% too narrow, by our tests."], "values": {"refractive_index_at_long_wavelengths": 2.32, "electronic_permittivity": 5.41, "refractive_index_at_589_nm": 2.45, "refractive_index_at_589_nm_by_polarisation": {"at 38° from b": 2.33, "at 43° from c": 2.49, "at 14° from a": 2.54}, "birefringence_at_long_wavelengths": 0.167, "birefringence_at_589_nm": 0.208, "abbe_number": 13, "onset_of_direct_absorption_at_1_per_μm_eV": 3.29, "onset_above_band_gap_eV": 0.2, "onset_of_direct_absorption_at_10_per_μm_eV": 3.5, "direct_absorption_at_589_nm_per_μm": 0, "efficiency_of_an_ideal_solar_cell_0.5_μm_thick_by_direct_absorption_percent": 2.2}, "structure": {"cell": {"a": 5.054, "b": 5.268, "c": 7.286, "alpha": 92.97, "beta": 89.99, "gamma": 90.06}, "sites": [["Cr", "1a", 0, 0, 0], ["W", "1a", 0.5105, 0.4973, 0.0346], ["W", "1a", 0.9862, 0.9291, 0.4994], ["Te", "1a", 0.4982, 0.4286, 0.5355], ["O", "1a", 0.1021, 0.9455, 0.7916], ["O", "1a", 0.1861, 0.2337, 0.0779], ["O", "1a", 0.1977, 0.6323, 0.4842], ["O", "1a", 0.298, 0.7519, 0.082], ["O", "1a", 0.2959, 0.1294, 0.4818], ["O", "1a", 0.3933, 0.4275, 0.7869], ["O", "1a", 0.5957, 0.4238, 0.2812], ["O", "1a", 0.699, 0.7305, 0.5848], ["O", "1a", 0.7138, 0.1345, 0.976], ["O", "1a", 0.7995, 0.2264, 0.587], ["O", "1a", 0.8072, 0.6492, 0.9833], ["O", "1a", 0.8957, 0.9336, 0.2707]], "relaxed_in": "r²SCAN", "starting_structure": "a calculated one from the Alexandria database"}, "ground_state": {"method": "r²SCAN", "program": "dft", "energy_above_hull_meV_per_atom": 55, "magnetic_order": "none"}, "notes_on_the_results": {"notes": ["Every transition is moved up by 1.04 eV, which makes the least direct gap 3.26 eV, as in HSE06. The band gap in HSE06 is 3.09 eV, and without phonons nothing is absorbed between the two. The calculated cell is nearly 2 copies of a smaller one, whose bands it folds together, so the least direct gap here may be an indirect gap of that smaller cell.", "The transition across r²SCAN's least direct gap, at Γ in this cell's folded zone, is weak: its Kane energy 2|p|²/m is 0.05 eV, as a mean over polarisations. The first transition at that point whose mean Kane energy is 1 eV or more lies 1.99 eV higher.", "The polarisations' onsets lie close together: their spread, from where one reaches 1 per μm to where all do, is 0.05 eV.", "Up to 10 eV, the mean ε₂, smoothed by 0.1 eV, has peaks of 6.2 at 4.3 eV and 7.6 at 6.2 eV.", "Sunlight (AM1.5G) offers 1.4 mA/cm² above the band gap of 3.09 eV, of which a film 500 nm thick on a mirror, with no reflection at its front, absorbs 0.9 by direct transitions. With only the radiative loss of a perfect absorber with that gap, a film's efficiency would be 2.2%."]}, "run_times": {"this_property": ["HSE06 single point with band energies (16 atoms, 60 k-points, bands at 7 k-points): 37 s on 16 vCPUs (AMD EPYC).", "r²SCAN single point with independent-particle optics (16 atoms, 90 k-points, 45-point k-mesh for the optics, 125 bands, k·p interpolation between the k-points): 81 s on 4 vCPUs (AMD EPYC).", "r²SCAN single point with independent-particle optics (16 atoms, 90 k-points, 1 k-point for the optics, 38 empty bands): 60 s on 4 vCPUs (AMD EPYC).", "Together these used 19 vCPU-minutes."]}}